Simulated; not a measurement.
{"formula": "La6BiAs3Te2", "space_group": "C2/m", "property": "plasma frequency and Fermi velocity", "method": {"name": "r²SCAN+rVV10", "program": "The DFT code and BoltzTraP2 26.3.1", "known_error": "In our tests on 28 metals, its plasma frequencies missed the measured ones by 13% in the median and were mostly too high, most of all in the magnets Fe and FeSn, at 1.7 and 2.6 times the measured."}, "notes": ["BoltzTraP2 interpolated the bands from 1171 irreducible k-points. The sums over the Fermi surface are at 300 K, without spin–orbit coupling. The plasma frequency is Drude's, unscreened. All electrons are taken to have one mean free path λ, which isn't calculated. Correlations that make electrons heavier are left out."], "values": {"plasma_frequency_eV": 3.23, "rms_fermi_velocity_1e5_m_per_s": 5.84, "resistivity_times_mean_free_path_1e-16_ohm_m2": 28.2, "lowest_plasma_frequency_eV": 3.01, "highest_plasma_frequency_eV": 3.37, "resistivity_times_mean_free_path_along_best_axis_1e-16_ohm_m2": 26.1, "resistivity_times_mean_free_path_along_worst_axis_1e-16_ohm_m2": 31.4}, "structure": {"cell": {"a": 19.631, "b": 4.457, "c": 9.025, "beta": 104.35}, "sites": [["La", "4i", 0.1607, 0, 0.5974], ["La", "4i", 0.1712, 0, 0.0694], ["La", "4i", 0.4951, 0, 0.2608], ["Bi", "2a", 0, 0, 0], ["As", "2c", 0, 0, 0.5], ["As", "4i", 0.3328, 0, 0.1676], ["Te", "4i", 0.3323, 0, 0.6649]], "relaxed_in": "r²SCAN+rVV10", "starting_structure": "a calculated one from the Alexandria database"}, "ground_state": {"method": "r²SCAN+rVV10", "program": "dft", "energy_above_hull_meV_per_atom": 7, "magnetic_order": "none"}, "notes_on_the_results": {"notes": ["The plasma frequency is 3.37 eV along b, 3.30 at 23° from [101] and 3.01 at 18° from [10−1], with a root mean square of 3.23. On their own k-mesh, these sums have 0.37 states per eV and atom at the Fermi level.", "The resistivity times λ is 26.1 × 10⁻¹⁶ Ω m² along b, 27.7 at 29° from the normal to the ab plane and 31.4 at 8° from [10−1], with a harmonic mean of 28.2."]}, "run_times": {"this_property": ["r²SCAN+rVV10 single point with band energies, 7 runs (12 atoms, 135 k-points): from 20 s (bands at 168 k-points) to 96 s (bands at 1,171 k-points) on 16 vCPUs (AMD EPYC), summing to 4.8 min.", "BoltzTraP2, band interpolation and Boltzmann transport, 4 runs (12 atoms, 4 bands): from 3 s (168 irreducible k-points) to 5 s (1,171 irreducible k-points) on 4 vCPUs (Intel Xeon), summing to 15 s.", "Together these used 77 vCPU-minutes."]}}